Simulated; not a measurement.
{"formula": "K2TlPuCl6", "space_group": "P2_1/c", "property": "magnetic ground state among collinear orders", "method": {"name": "r²SCAN+U (U = 1 eV on Pu)", "program": "dft", "known_error": "Our tests don't give its error for the magnetic order of a compound of Np or Pu, and it can choose the wrong order, or give one to a crystal that really has none."}, "notes": ["The moments are spins alone, and a site's is that within a sphere whose radius is about 0.4 of its atom's shortest bond.", "The values with spin–orbit coupling rest on a further run, with no atom moved and the spins started along c. All the others leave it out. A small change in an actinide's spin doesn't show that the coupling matters little.", "The moments on plutonium are the spins alone, without the orbital moment, which opposes the spin and is usually as large or larger. The real moments on plutonium, and their order, may be quite different, or they may vanish. With five 5f electrons plutonium's real moment is about 1 μB at most, and with six it is zero, so a larger spin here doesn't mean a larger real moment.", "This is the lowest state found from six collinear starts.", "With spin–orbit coupling a gap in r²SCAN+U is usually too narrow, so it needn't be nearer the real one than the gap without."], "caution": "Some of these results are doubtful; see the notes after them.", "values": {"magnetic_order": "ferromagnetic", "kind_of_order_is_decided_in_this_method": false, "net_moment_μB_per_formula_unit": 5.0, "magnetisation_T": 0.18, "site_moments_μB": {"Pu": 4.71}, "with_spin_orbit": {"sizes_of_spin_moments_μB": {"Pu": 4.55}, "net_spin_moment_μB_per_formula_unit": 4.85}, "without_it_on_the_same_k_points": {"sizes_of_spin_moments_μB": {"Pu": 4.71}, "net_spin_moment_μB_per_formula_unit": 5.0}}, "structure": {"cell": {"a": 7.506, "b": 8.13, "c": 12.643, "beta": 122.44}, "sites": [["K", "4e", 0.2041, 0.0798, 0.7366], ["Tl", "2a", 0, 0, 0], ["Pu", "2d", 0.5, 0, 0.5], ["Cl", "4e", 0.1494, 0.1707, 0.4459], ["Cl", "4e", 0.2492, 0.7222, 0.4119], ["Cl", "4e", 0.4156, 0.0745, 0.2673]], "relaxed_in": "r²SCAN+U (U = 1 eV on Pu)", "starting_structure": "a calculated one from the Alexandria database"}, "ground_state": {"method": "r²SCAN+U", "program": "dft", "energy_above_hull_meV_per_atom": 31}, "notes_on_the_results": {"notes": ["The magnetic order is undecided, since the lowest states are too close to rank with confidence. One of them has opposed spins and no net moment, and the values are for another. The spins lie 7.5 Å or more apart and hardly couple, so they would be paramagnetic at all but the lowest temperatures.", "The electrons with a U may settle in several states, and this is the lowest that a search found in this cell."]}}